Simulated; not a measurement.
{"formula": "FeCO3", "space_group": "R-3c", "property": "how the gap and the moments change with volume and pressure", "method": {"name": "a calculation under pressure, starting from the crystal as relaxed in rVV10", "program": "VASP 6.6.1", "run_in": "rVV10", "as_run": ["VASP calculated the response to pressure, in rVV10."], "in_general": "The crystal is held at 2% less and more volume, or 1% if its gap is narrow, with its shape and atoms relaxed, in the ground state's own method and magnetic order. The gap is that method's own, and not a hybrid's. No slope counts where the two sides differ widely, as when another band edge or spin state takes over. Our DFT code or VASP gives each cell's forces, stress, moments and levels. Our DFT code relaxes the atoms, and our own scripts do so for VASP, whose stress they correct for its cutoff. They also choose the cells and take differences."}, "notes": ["These calculations were built for searches that have targets. A number that is said to meet or count for no target, or not to be judged, is one that we don't rely on."], "caution": "Some of these results are doubtful; see the notes after them.", "values": {"gap's_slope_with_the_logarithm_of_the_volume_in_eV": null, "gap's_slope_with_pressure_in_meV_per_GPa": null, "least_direct_gap's_slope_with_the_logarithm_of_the_volume_in_eV": null, "growth_of_the_moments_for_1%_more_volume_in_%": 0.13, "bulk_modulus_under_hydrostatic_pressure_in_GPa": 112}, "structure": {"cell": {"a": 4.725, "c": 15.304}, "sites": [["Fe", "6b", 0, 0, 0], ["C", "6a", 0, 0, 0.25], ["O", "18e", 0.2752, 0, 0.25]], "relaxed_in": "rVV10", "starting_structure": "a measured one from the Crystallography Open Database"}, "notes_on_the_results": {"notes": ["VASP calculated the response to pressure, in rVV10.", "Under pressure: with 2% less and more volume (steps of 0.02 in ln V), and the shape and atoms relaxed, in the same magnetic order, the pressure changes by +2.34 and −2.13 GPa, which is a bulk modulus of 112 GPa. Each 1% of volume changes a by 0.19% and c by 0.60%.", "The rVV10 gap changes by −8 meV when squeezed and by +42 meV when stretched. Those make no single slope, as the bottom of the conduction bands moves to another k-point when stretched. The squeezed side alone gives a dE/d ln V of 0.42 eV and the stretched side 2.09, and neither counts for a target.", "The least direct gap changes by −7 meV when squeezed and by +46 meV when stretched. Those make no single slope. The squeezed side alone gives a dE/d ln V of 0.36 eV and the stretched side 2.28, and neither counts for a target.", "The integral of the spin density's size, which is 0.77 μB per atom, changes by −0.26% when squeezed and by +0.24% when stretched, so d ln m/d ln V is 0.13."]}, "run_times": {"this_calculation": ["The learned potential PET-OMat, finite-difference Hessian to precondition DFT's relaxation, 7 runs (20 atoms): 8 to 10 s each on 4 vCPUs (Intel Xeon), summing to 63 s.", "VASP, rVV10 relaxation in a fixed cell, 7 runs (20 atoms, 200 k-points, spin-polarised): from 21 min (2 steps) to 66 min (6 steps) on 32 vCPUs, summing to 5.2 h.", "VASP, rVV10 single point with band energies, 3 runs (20 atoms, 200 k-points, spin-polarised): from 21 min (bands at 72 k-points) to 33 min (bands at 59 k-points) on 32 vCPUs, summing to 86 min.", "Together these used 214 vCPU-hours."]}}